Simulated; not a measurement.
{"formula": "Li2PuF6", "space_group": "P-31m", "property": "Bader charges", "method": {"name": "r²SCAN+U (U = 1 eV on Pu), with Bader's analysis of the density", "program": "our DFT code", "known_error": "In our tests on over 100 crystals, our DFT code's and VASP's mean charges of an element differed by 0.01 e in the median, and by about 0.3 e at most, in perchlorates, where our DFT code's match a calculation with all the electrons."}, "notes": ["A Bader charge is not an oxidation state: in a salt it's usually smaller, and in an alloy it also counts how the atoms share the space.", "Our own script averages the atoms' charges, and gives any maximum of the density on a bond between two like atoms of a non-metal or metalloid to those atoms.", "The values leave out spin–orbit coupling.", "The remaining notes are on the crystal's structure and ground state.", "r²SCAN+U can choose the wrong magnetic order, or give one to a crystal that really has none."], "caution": "The crystal's structure or ground state is in some doubt; see the notes after the results.", "values": {"mean_charges_e": {"Li": 0.92, "Pu": 2.79, "F": -0.77}, "mean_basin_volumes_Å3": {"Li": 2.8, "Pu": 16.1, "F": 14.2}}, "structure": {"cell": {"a": 4.993, "c": 4.952}, "sites": [["Li", "2c", "1/3", "2/3", 0], ["Pu", "1b", 0, 0, 0.5], ["F", "6k", 0.3437, 0, 0.23]], "relaxed_in": "r²SCAN+U (U = 1 eV on Pu)", "starting_structure": "a calculated one from the Open Quantum Materials Database"}, "ground_state": {"method": "r²SCAN+U", "program": "our DFT code", "energy_above_hull_meV_per_atom": 0, "magnetic_order": "ferromagnetic", "kind_of_order_is_decided_in_this_method": false}, "notes_on_the_results": {"notes": ["The remaining notes are on the crystal's structure and ground state.", "The ground state's moments on plutonium are the spins alone, without the orbital moments that spin–orbit coupling brings. The real moments on plutonium, and their order, may be quite different, or they may vanish.", "The magnetic order is undecided, since the lowest states are too close to rank with confidence."]}, "run_times": {"this_property": ["Our DFT code, r²SCAN+U single point with Bader charges (9 atoms, 8×8×8 k-mesh, spin-polarised): 45 s on 4 vCPUs (Intel Xeon)."]}}